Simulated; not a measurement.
{"formula": "SrRh2O4", "space_group": "Pnma", "property": "band gap under pressure", "method": {"name": "r²SCAN, from cells of slightly less and more volume with the shape and atoms relaxed, at 0 K", "program": "dft", "known_error": "In our tests of r²SCAN on nine mostly stiff crystals without moments, the gap's dE/d ln V was on average 1.0 eV from the measured one and its dE/dP 7 meV per GPa, though a soft crystal's error per GPa can be many times that."}, "caution": "The crystal's structure or ground state is in some doubt; see the notes after the results.", "structure": {"cell": {"a": 9.256, "b": 3.168, "c": 10.967}, "sites": [["Sr", "4c", 0.2369, 0.25, 0.1612], ["Rh", "4c", 0.0557, 0.25, 0.3868], ["Rh", "4c", 0.087, 0.25, 0.9015], ["O", "4c", 0.08, 0.25, 0.5728], ["O", "4c", 0.3058, 0.25, 0.842], ["O", "4c", 0.385, 0.25, 0.5212], ["O", "4c", 0.4657, 0.25, 0.2892]], "relaxed_in": "r²SCAN", "starting_structure": "a calculated one from the Alexandria database"}, "values": {"gap_slope_with_pressure_meV_per_GPa": 10.2, "gap_slope_with_log_volume_eV": -1.94, "least_direct_gap_slope_with_log_volume_eV": -1.97, "hydrostatic_bulk_modulus_GPa": 190}, "ground_state": {"method": "r²SCAN", "program": "dft", "energy_above_hull_meV_per_atom": 0, "band_gap_eV": 0.96, "magnetic_order": "none"}, "notes_on_the_results": {"notes": ["With 2% less and more volume (steps of 0.02 in ln V), and the shape and atoms relaxed, the pressure changes by +3.99 and −3.61 GPa, which is a bulk modulus of 190 GPa. Each 1% of volume changes a by 0.42%, b by 0.25% and c by 0.32%.", "The r²SCAN gap changes by +41 meV when squeezed and by −37 meV when stretched, so dE/d ln V is −1.94 eV and dE/dP is 10.2 meV per GPa.", "The least direct gap changes by +41 meV when squeezed and by −38 meV when stretched, so its dE/d ln V is −1.97 eV and its dE/dP is 10.4 meV per GPa.", "The remaining notes are on the crystal's structure and ground state.", "In our tests on compounds of Rh, Ir, Pd, Pt or Au with oxygen or a halogen, so narrow a gap in r²SCAN was typically 45 to 65% narrower than HSE06's, which may itself be too wide."]}, "run_times": {"this_property": ["r²SCAN relaxation in a fixed cell, 6 runs (28 atoms, 120 k-points): from 19 s (1 step) to 45 s (4 steps) on 16 vCPUs (Intel Xeon), summing to 3.1 min.", "r²SCAN single point with band energies, 3 runs (28 atoms): from 13 s (84 k-points, bands at 30 k-points) to 25 s (84 k-points, bands at 77 k-points) on 16 vCPUs (Intel Xeon), summing to 59 s.", "Together these used 66 vCPU-minutes."]}}